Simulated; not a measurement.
{"material": "amorphous SiO₂/largely crystalline HfO₂ with an oxide layer of 75% Ge and 25% Ce", "family": "dipole layers between amorphous silica and largely crystalline hafnia", "design": {"dopant": "Ge", "codopant": "Ce", "share": 25}, "added_cations_1e14_per_cm2": {"Ce": 1.81, "Ge": 5.44}, "method": "Learned potentials made this structure. NEP89 quenched the two films, and PET-MAD relaxed them, and then, with every mass set to 25 u, melted the middle of the stack at 5000 K, held it at 3200 K for 4.5 ps, cooled it to 1400 K in 9 ps and then to 100 K, and relaxed it. r²SCAN at 500 eV (PAW, Γ point, dipole correction) then relaxed it for up to 12 steps, towards 0.12 eV/Å. Atoms tagged 0 stayed where the potentials put them, and those tagged 2 moved as one body. The undoped stacks' and crystalline oxides' values were calculated beforehand in the DFT code, with the same PAW files. A threshold shift is the vacuum step of a blank, which is the same stack with a layer of HfO₂, less this stack's.", "check_against_measurements": "This method missed its check: for six elements, differences between mean shifts were 0.32 V off, where 0.25 was allowed and predicting no change gives 0.44. That supports a large change's direction, and not its size. The other quantities are unchecked. No measured shift was compared for Ce. No measured shift was compared for Ge.", "limits": "There is no silicon channel, gate metal or fixed charge, and the layer was put at the interface by hand. The potentials have no explicit long-range electrostatics. PET-MAD's energies favour large dipoles more than r²SCAN's do, so it probably exaggerates differences between layers. The slab's free faces can set its gap. The melt's height is fixed by an assumed volume for each oxide, which the added thickness mostly repeats.", "note": "This is one small glass. Its step scatters from glass to glass by 0.6 to 1.2 V, depending on the layer, so only the mean of many is a prediction. A state's shares are as the DFT code divides it among the atoms, and another division would give other shares.", "zero_of_the_shifts": "The blank only adds HfO₂ to HfO₂, which should shift nothing, yet its vacuum step lies 0.26 ± 0.05 V from that of the stack with no layer, for an unknown cause. So the zero of these shifts is unsure by about that much, and those from the blank were mostly more negative than the measured ones.", "threshold_shift_of_all_cells_V": {"mean": -0.281, "standard_error": 0.07, "cells": 121, "mean_from_the_stack_with_no_layer": -0.006}, "r2SCAN": {"vacuum_step_hafnia_less_silica_eV": -2.691, "slab_gap_eV": 0.704, "highest_filled_state_shares": {"O": 0.94, "Si": 0.06, "Hf": 0.0, "Ce": 0.0, "Ge": 0.0}, "lowest_empty_state_shares": {"O": 0.05, "Si": 0.0, "Hf": 0.0, "Ce": 0.95, "Ge": 0.0}, "threshold_shift_V": 1.636, "largest_force_left_eV_per_angstrom": 0.52, "dopants": {"Ce": {"effective_coordination_number": 4.97, "oxygen_bond_angstrom": 2.236, "share_of_its_oxygens_on_Si": 0.09, "share_of_its_oxygens_on_Hf": 1.0}, "Ge": {"effective_coordination_number": 4.29, "oxygen_bond_angstrom": 1.789, "share_of_its_oxygens_on_Si": 0.22, "share_of_its_oxygens_on_Hf": 0.7}}, "Si_O_Si_bridges": 43, "oxygens_on_one_Si": 11, "O_O_bonds": 0}, "structure_from_the_learned_potentials": {"cell_angstrom": [10.5, 10.5, 29.0], "elements": "O Si O O O Si Si Si Si O O Si O O Si O O Si O O O Si O O O O O Si Si Si O O O O O Si O Si O Si O O O Si Si O O O Si Si O O Si O Si O O O O O O Si O O Si O O O O O O Si Hf O O Hf O Hf O Hf O O Hf O Hf O O O O O Hf Hf Hf O O Hf O O O Hf O Hf O Hf O O O O Hf Hf Hf Hf O Hf O O O Hf O O O O O Hf O Hf O O O O Hf O O O O Hf O O O O O Hf O O Ce Ge O O O O O O O O O Ge Ce O O O Ge O O Ge O Ge Ge O", "tags": "000101101000011110101101111000110100010111000001100111101000011001010111222211211122221111112221221122221111221112222112212122111112211121222211111111111111111111111111", "positions_angstrom": [[9.705, 2.914, 5.167], [5.353, 4.503, 6.578], [2.316, 9.972, 5.692], [5.252, 3.705, 10.528], [0.91, 6.389, 7.508], [0.224, 4.707, 13.073], [7.079, 1.247, 15.272], [0.956, 6.766, 5.908], [1.215, 8.539, 10.905], [6.154, 0.969, 7.774], [7.594, 1.298, 5.605], [10.492, 2.656, 8.318], [0.578, 3.699, 7.222], [7.726, 8.39, 10.013], [4.323, 2.472, 10.902], [2.062, 8.18, 12.225], [1.739, 9.93, 10.211], [9.18, 1.547, 5.944], [5.662, 10.101, 9.805], [6.654, 5.392, 6.199], [2.039, 8.089, 15.165], [4.635, 0.898, 13.548], [1.204, 1.643, 8.695], [3.984, 2.076, 14.425], [8.518, 1.636, 14.618], [4.845, 1.416, 12.027], [9.489, 4.486, 12.079], [7.882, 5.614, 7.204], [3.874, 9.891, 6.228], [2.011, 6.292, 8.693], [10.2, 8.898, 11.45], [6.427, 6.119, 10.092], [5.508, 2.968, 6.061], [3.954, 5.745, 11.642], [10.183, 0.298, 5.594], [0.75, 9.684, 6.157], [4.953, 0.424, 5.526], [7.81, 6.889, 9.497], [9.308, 1.839, 7.542], [2.733, 4.778, 11.181], [9.804, 0.274, 9.758], [2.302, 4.991, 9.602], [0.666, 5.363, 5.085], [6.073, 1.426, 6.208], [3.725, 6.947, 6.391], [9.153, 5.271, 6.36], [5.13, 4.514, 8.199], [1.427, 7.364, 9.83], [9.024, 4.432, 10.517], [10.303, 4.247, 5.901], [4.221, 5.457, 5.933], [10.022, 3.486, 9.631], [0.797, 0.137, 9.096], [7.81, 10.339, 11.515], [6.33, 4.45, 9.523], [3.804, 10.355, 7.793], [0.269, 2.037, 16.985], [2.442, 7.147, 5.455], [4.506, 8.368, 6.154], [0.769, 9.697, 7.791], [0.193, 8.203, 5.692], [6.708, 9.388, 10.775], [5.789, 8.523, 11.775], [7.91, 7.113, 7.855], [4.909, 0.551, 8.742], [7.475, 0.596, 19.05], [7.689, 4.542, 8.425], [4.094, 1.662, 9.532], [3.37, 6.848, 7.987], [3.568, 10.168, 13.63], [9.073, 6.034, 10.063], [9.418, 10.338, 11.269], [0.902, 6.594, 23.476], [0.894, 2.591, 21.908], [0.902, 5.117, 22.092], [4.4, 1.34, 23.488], [6.066, 8.362, 16.138], [4.44, 7.624, 19.763], [2.652, 5.443, 23.908], [0.809, 2.552, 19.842], [1.174, 9.782, 18.39], [0.45, 7.357, 17.854], [6.15, 4.003, 22.382], [6.152, 0.191, 23.915], [0.899, 1.336, 23.488], [7.898, 10.37, 22.094], [6.011, 9.035, 20.082], [0.779, 0.635, 14.681], [2.798, 9.172, 20.183], [0.252, 3.281, 13.951], [8.406, 5.073, 17.615], [4.344, 2.472, 19.717], [7.901, 6.592, 23.479], [4.397, 7.84, 21.901], [0.9, 10.372, 22.087], [5.507, 6.73, 12.388], [2.649, 2.633, 23.863], [7.896, 2.593, 21.903], [9.624, 3.628, 20.348], [7.703, 7.548, 19.866], [6.153, 7.882, 23.856], [7.9, 1.341, 23.487], [4.401, 10.368, 22.1], [2.65, 4.001, 22.387], [7.99, 3.275, 18.058], [4.299, 6.288, 18.093], [4.164, 8.908, 18.036], [6.056, 6.48, 19.98], [6.15, 9.254, 22.384], [9.649, 9.257, 22.373], [0.434, 6.902, 15.841], [4.454, 3.265, 15.926], [4.239, 7.48, 13.814], [4.401, 6.587, 23.483], [2.644, 7.885, 23.854], [9.643, 2.637, 23.864], [7.896, 7.842, 21.894], [0.994, 8.096, 19.595], [9.969, 4.896, 16.369], [9.651, 5.448, 23.906], [4.4, 5.116, 22.093], [6.284, 2.55, 15.835], [9.651, 7.888, 23.844], [2.742, 5.106, 18.601], [4.397, 2.589, 21.903], [2.649, 9.254, 22.379], [2.738, 3.8, 20.267], [1.975, 5.494, 16.649], [2.49, 6.631, 19.859], [8.801, 6.084, 19.205], [6.153, 9.861, 17.983], [9.652, 0.193, 23.904], [6.151, 5.441, 23.907], [7.808, 8.646, 18.169], [0.982, 4.024, 18.443], [7.999, 2.398, 19.795], [2.646, 0.191, 23.907], [2.462, 1.347, 19.534], [7.9, 5.12, 22.091], [0.903, 7.842, 21.89], [6.147, 2.634, 23.858], [9.648, 4.005, 22.387], [6.14, 3.244, 20.202], [9.64, 8.841, 20.156], [9.377, 10.221, 18.133], [0.855, 3.863, 16.67], [7.537, 3.848, 10.616], [6.889, 6.762, 13.858], [7.359, 0.242, 16.525], [7.041, 5.942, 16.533], [2.226, 3.037, 15.857], [2.924, 0.498, 16.818], [4.036, 3.524, 17.996], [9.863, 1.212, 19.592], [6.094, 0.513, 14.185], [2.874, 8.588, 13.666], [4.235, 7.0, 16.09], [1.498, 5.051, 12.167], [9.071, 7.732, 15.692], [2.966, 3.178, 11.407], [7.376, 7.318, 15.45], [4.733, 0.733, 18.754], [0.196, 5.911, 14.136], [2.963, 10.352, 18.582], [4.541, 5.09, 15.326], [1.63, 1.326, 16.038], [10.073, 1.666, 13.842], [10.021, 0.974, 12.27]]}, "structure_after_r2SCAN": {"cell_angstrom": [10.5, 10.5, 29.0], "elements": "O Si O O O Si Si Si Si O O Si O O Si O O Si O O O Si O O O O O Si Si Si O O O O O Si O Si O Si O O O Si Si O O O Si Si O O Si O Si O O O O O O Si O O Si O O O O O O Si Hf O O Hf O Hf O Hf O O Hf O Hf O O O O O Hf Hf Hf O O Hf O O O Hf O Hf O Hf O O O O Hf Hf Hf Hf O Hf O O O Hf O O O O O Hf O Hf O O O O Hf O O O O Hf O O O O O Hf O O Ce Ge O O O O O O O O O Ge Ce O O O Ge O O Ge O Ge Ge O", "tags": "000101101000011110101101111000110100010111000001100111101000011001010111222211211122221111112221221122221111221112222112212122111112211121222211111111111111111111111111", "positions_angstrom": [[9.705, 2.914, 5.167], [5.353, 4.503, 6.578], [2.316, 9.972, 5.692], [5.235, 3.714, 10.534], [0.91, 6.389, 7.508], [0.216, 4.579, 13.012], [6.984, 1.214, 15.224], [0.956, 6.766, 5.908], [1.195, 8.523, 10.886], [6.154, 0.969, 7.774], [7.594, 1.298, 5.605], [10.492, 2.656, 8.318], [0.578, 3.699, 7.222], [7.726, 8.377, 10.01], [4.32, 2.457, 10.868], [2.031, 8.132, 12.205], [1.724, 9.921, 10.216], [9.18, 1.547, 5.944], [5.643, 10.078, 9.794], [6.654, 5.392, 6.199], [2.092, 7.899, 15.082], [4.6, 0.83, 13.435], [1.204, 1.643, 8.695], [3.93, 2.05, 14.218], [8.386, 1.761, 14.574], [4.848, 1.328, 11.92], [9.46, 4.323, 12.068], [7.882, 5.614, 7.204], [3.874, 9.891, 6.228], [2.011, 6.292, 8.693], [10.176, 8.866, 11.436], [6.426, 6.108, 10.098], [5.508, 2.968, 6.061], [3.916, 5.742, 11.576], [10.183, 0.298, 5.594], [0.75, 9.684, 6.157], [4.953, 0.424, 5.526], [7.824, 6.88, 9.494], [9.308, 1.839, 7.542], [2.719, 4.738, 11.134], [9.795, 0.259, 9.75], [2.289, 4.961, 9.565], [0.666, 5.363, 5.085], [6.073, 1.426, 6.208], [3.725, 6.947, 6.391], [9.153, 5.271, 6.36], [5.13, 4.514, 8.199], [1.406, 7.34, 9.829], [8.997, 4.38, 10.505], [10.303, 4.247, 5.901], [4.221, 5.457, 5.933], [10.017, 3.47, 9.629], [0.795, 0.135, 9.089], [7.792, 10.319, 11.508], [6.318, 4.425, 9.5], [3.804, 10.355, 7.793], [0.238, 1.636, 17.229], [2.442, 7.147, 5.455], [4.506, 8.368, 6.154], [0.769, 9.697, 7.791], [0.193, 8.203, 5.692], [6.697, 9.374, 10.754], [5.782, 8.483, 11.738], [7.91, 7.113, 7.855], [4.909, 0.551, 8.742], [7.378, 0.401, 18.931], [7.689, 4.542, 8.425], [4.093, 1.688, 9.482], [3.37, 6.848, 7.987], [3.528, 10.103, 13.593], [9.045, 6.003, 10.119], [9.398, 10.302, 11.246], [0.834, 6.312, 23.257], [0.825, 2.31, 21.689], [0.834, 4.836, 21.873], [4.332, 1.058, 23.269], [6.137, 8.287, 15.973], [4.425, 7.34, 19.554], [2.583, 5.162, 23.689], [0.706, 2.311, 19.54], [1.058, 9.453, 18.193], [0.843, 6.745, 17.805], [6.081, 3.722, 22.163], [6.084, -0.09, 23.696], [0.83, 1.055, 23.269], [7.83, 10.089, 21.875], [5.986, 8.772, 19.903], [0.466, 0.434, 14.764], [2.742, 8.931, 19.966], [0.269, 3.174, 13.952], [8.256, 4.804, 17.313], [4.226, 2.296, 19.476], [7.832, 6.311, 23.26], [4.328, 7.559, 21.682], [0.832, 10.09, 21.868], [5.555, 6.646, 12.215], [2.58, 2.352, 23.644], [7.827, 2.312, 21.684], [9.556, 3.405, 20.115], [7.696, 7.302, 19.628], [6.084, 7.602, 23.637], [7.831, 1.06, 23.268], [4.333, 10.087, 21.88], [2.582, 3.72, 22.168], [7.96, 2.999, 17.835], [4.127, 6.09, 17.85], [4.171, 8.675, 17.874], [6.044, 6.216, 19.673], [6.081, 8.973, 22.165], [9.581, 8.976, 22.154], [0.519, 6.698, 15.714], [4.287, 3.18, 15.746], [4.298, 7.419, 13.698], [4.332, 6.306, 23.264], [2.575, 7.604, 23.634], [9.574, 2.356, 23.645], [7.827, 7.561, 21.674], [0.988, 7.796, 19.457], [9.854, 4.629, 16.161], [9.583, 5.167, 23.687], [4.331, 4.835, 21.874], [6.109, 2.448, 15.834], [9.582, 7.607, 23.624], [2.543, 4.988, 18.415], [4.328, 2.308, 21.684], [2.58, 8.973, 22.16], [2.587, 3.562, 20.036], [1.948, 5.099, 16.248], [2.546, 6.371, 19.862], [8.764, 5.88, 18.823], [6.107, 9.681, 17.832], [9.583, -0.088, 23.685], [6.082, 5.16, 23.688], [7.796, 8.502, 18.002], [0.854, 3.84, 18.199], [7.894, 2.208, 19.61], [2.577, -0.09, 23.688], [2.372, 1.089, 19.3], [7.831, 4.839, 21.872], [0.834, 7.561, 21.671], [6.079, 2.353, 23.638], [9.58, 3.724, 22.168], [6.044, 3.041, 19.986], [9.603, 8.522, 19.944], [9.312, 10.116, 18.027], [0.808, 3.676, 16.423], [7.508, 3.805, 10.587], [6.958, 6.706, 13.695], [7.331, 0.161, 16.418], [6.905, 5.83, 16.302], [2.096, 2.601, 15.816], [2.83, 0.082, 16.64], [3.886, 3.404, 17.82], [9.73, 0.925, 19.617], [6.043, 0.466, 14.112], [2.91, 8.492, 13.603], [4.404, 6.835, 15.876], [1.472, 4.97, 12.119], [9.14, 7.536, 15.692], [2.968, 3.147, 11.393], [7.442, 7.218, 15.301], [4.655, 0.536, 18.571], [0.145, 5.815, 14.029], [2.908, 10.066, 18.416], [4.548, 4.946, 15.043], [1.457, 0.96, 16.105], [9.957, 1.602, 13.833], [9.996, 0.939, 12.258]]}, "run_times": ["melt and quench of 2 cells with the learned potential PET-MAD, 64 runs (168 atoms): 2,099 to 6,248 s each on 4 vCPUs (AMD EPYC, Intel Xeon).", "r²SCAN relaxation, 127 runs (168 atoms): 336 to 10,335 s each on 16 vCPUs (AMD EPYC, Intel Xeon).", "HSE06 single point, 4 runs (168 atoms): 605 to 1,280 s each on 16 vCPUs (AMD EPYC, Intel Xeon)."]}